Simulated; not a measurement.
{"formula": "TlFeI3", "space_group": "Pnma", "property": "a calculation that gave no result", "of": {"calculation": "magnetocrystalline anisotropy", "settings": {"functional": "r2SCAN", "self-consistent": false}}, "method": {"name": "magnetocrystalline anisotropy, for the crystal as relaxed in r²SCAN+U+rVV10 (U = 2.5 eV on Fe)", "program": "dft"}, "notes": ["The remaining notes are on the crystal's structure and ground state.", "In our tests on five chlorides and bromides, the gap in r²SCAN with a U was up to 1.5 eV too narrow.", "With spin–orbit coupling a gap in r²SCAN+U+rVV10 is usually too narrow, so it needn't be nearer the real one than the gap without.", "r²SCAN+U+rVV10 can choose the wrong magnetic order, or give one to a crystal that really has none."], "caution": "The crystal's structure or ground state is in some doubt; see the notes after the results.", "structure": {"cell": {"a": 9.966, "b": 4.266, "c": 15.858}, "sites": [["Tl", "4c", 0.0512, 0.25, 0.1715], ["Fe", "4c", 0.3392, 0.25, 0.947], ["I", "4c", 0.223, 0.25, 0.7895], ["I", "4c", 0.3286, 0.25, 0.507], ["I", "4c", 0.4767, 0.25, 0.104]], "relaxed_in": "r²SCAN+U+rVV10 (U = 2.5 eV on Fe)", "starting_structure": "a measured one from the Crystallography Open Database"}, "ground_state": {"method": "r²SCAN+U+rVV10", "program": "dft", "energy_above_hull_meV_per_atom": 0, "magnetic_order": "antiferromagnetic"}, "notes_on_the_results": {"notes": ["The anisotropy is not settled, since the spins' response to spin–orbit coupling comes out unstable. An unstable response may be the method's fault, or the calculated collinear order may be no minimum.", "The remaining notes are on the crystal's structure and ground state.", "The ground state's band edges weren't searched for again with spin–orbit coupling, so its gap with that may be too wide."]}, "run_times": {"this_calculation": ["r²SCAN single point with force-theorem magnetic anisotropy, stopped by an error, 3 runs (20 atoms, 24 k-points, spin-polarised): 2.7 to 5.5 min each on 16 vCPUs (AMD EPYC), summing to 11 min."]}}